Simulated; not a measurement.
{"formula": "Na3Gd(CO3)3", "space_group": "Ama2", "property": "phonon spectrum", "method": {"name": "harmonic phonons by finite displacements in r²SCAN", "program": "The DFT code for the forces and phonopy 4.13 for the dynamical matrices, with our own scripts for the force constants, their interpolation and the sums", "known_error": "In our tests of r²SCAN on magnetic insulators, mostly with a U, the highest optical frequency at Γ, without any longitudinal shift, was typically 1% from the measured one and at worst 35% (17 crystals), and the entropy, which lacks the spins' part, up to 22% too low (4). Those tests had phonopy's usual interpolation, and not this one, which hasn't been tested against measurement. It's least sure for the softest sound waves, which it can make too stiff or too soft, and so for the displacements, above all in layers, chains or molecules."}, "notes": ["The force constants are from frozen waves at 6 distinct wavevectors, on a superlattice that is at least 13 Å across.", "The LO–TO splitting is from Born charges and ε∞ found by perturbation theory with PBEsol, on the crystal as relaxed in PBEsol, so the longitudinal modes and the highest frequency are less sure than the rest.", "The optical frequencies at Γ are without the shift of the longitudinal modes.", "The sums over the modes are given whether or not the crystal survives to each temperature, and leave out anharmonicity, thermal expansion and the spins' part.", "An instability between the calculated wavevectors could be missed, as could a weak one to a uniform strain.", "The Debye temperature is that of a Debye spectrum with the same mean frequency, and can lie far from the usual one, which rests on the sound waves.", "Wavevectors q are in the reciprocal axes of the conventional cell. After ≡ comes the shortest equivalent one.", "The remaining notes are on the crystal's structure and ground state.", "The gap in r²SCAN is typically 20 to 30% too narrow, by our tests.", "r²SCAN can choose the wrong magnetic order, or give one to a crystal that really has none."], "caution": "The crystal's structure or ground state is in some doubt; see the notes after the results.", "structure": {"cell": {"a": 9.917, "b": 10.948, "c": 7.088}, "sites": [["Na", "4a", 0, 0, 0], ["Na", "4b", 0.25, 0.0181, 0.3167], ["Na", "4b", 0.25, 0.2955, 0.4301], ["Gd", "4b", 0.25, 0.2279, 0.9291], ["C", "4b", 0.25, 0.0122, 0.702], ["C", "8c", 0.0013, 0.2947, 0.7563], ["O", "4b", 0.25, 0.0097, 0.8864], ["O", "4b", 0.25, 0.1169, 0.6215], ["O", "4b", 0.25, 0.4128, 0.108], ["O", "8c", 0.0119, 0.1935, 0.8447], ["O", "8c", 0.1093, 0.3589, 0.7303], ["O", "8c", 0.1134, 0.1662, 0.1982]], "relaxed_in": "r²SCAN", "starting_structure": "a measured one from the Crystallography Open Database"}, "values": {"has_imaginary_modes": false, "highest_frequency_cm-1": 1600, "optical_frequencies_at_gamma_cm-1": [75, 76, 78, 81, 91, 114, 116, 126, 129, 133, 136, 137, 142, 150, 151, 151, 156, 156, 157, 162, 162, 171, 171, 175, 178, 182, 184, 188, 189, 192, 194, 206, 206, 210, 215, 217, 220, 224, 227, 230, 234, 236, 236, 242, 249, 252, 256, 257, 267, 274, 284, 288, 290, 308, 310, 320, 346, 679, 681, 684, 689, 689, 696, 725, 728, 733, 734, 742, 748, 837, 842, 845, 846, 854, 854, 1083, 1083, 1093, 1096, 1102, 1102, 1407, 1411, 1425, 1431, 1450, 1468, 1473, 1480, 1496, 1501, 1509, 1579], "highest_longitudinal_frequency_at_gamma_cm-1": 1600, "frequencies_at_zone_boundary_cm-1": {"q = (1/2, 0, 0)": [46, 46, 47, 47, 78, 78, 104, 104, 117, 117, 126, 126, 134, 134, 135, 135, 146, 146, 152, 152, 163, 163, 168, 168, 171, 171, 178, 178, 184, 184, 193, 193, 198, 198, 206, 206, 212, 212, 217, 217, 223, 223, 228, 228, 236, 236, 246, 246, 252, 252, 268, 268, 289, 289, 294, 294, 329, 329, 333, 333, 680, 680, 687, 687, 692, 692, 730, 730, 732, 732, 743, 743, 841, 841, 845, 845, 854, 854, 1083, 1083, 1098, 1098, 1099, 1099, 1409, 1409, 1436, 1436, 1472, 1472, 1477, 1477, 1501, 1501, 1573, 1573], "q = (0, 1/2, 1/2)": [47, 64, 64, 70, 78, 80, 98, 109, 111, 115, 117, 124, 128, 128, 134, 136, 144, 147, 149, 151, 151, 161, 162, 162, 164, 180, 180, 186, 186, 193, 195, 196, 199, 201, 207, 211, 213, 215, 222, 224, 226, 227, 229, 234, 240, 240, 241, 246, 253, 256, 276, 276, 282, 285, 296, 296, 299, 315, 344, 349, 682, 683, 684, 685, 691, 693, 724, 726, 730, 736, 738, 744, 837, 840, 850, 850, 851, 854, 1083, 1084, 1094, 1095, 1102, 1102, 1395, 1416, 1424, 1432, 1453, 1487, 1488, 1492, 1494, 1509, 1536, 1584], "q = (1/2, 1/2, 1/2)": [54, 63, 70, 80, 89, 91, 101, 105, 110, 112, 120, 121, 121, 123, 135, 136, 142, 143, 151, 153, 154, 160, 164, 166, 174, 175, 181, 184, 191, 192, 194, 196, 201, 204, 208, 210, 212, 214, 218, 219, 224, 225, 232, 234, 237, 240, 246, 248, 255, 257, 278, 279, 281, 282, 287, 293, 304, 317, 339, 347, 682, 682, 687, 688, 689, 690, 726, 730, 731, 734, 735, 743, 839, 839, 850, 850, 852, 852, 1083, 1084, 1098, 1098, 1099, 1099, 1399, 1405, 1434, 1438, 1452, 1479, 1487, 1495, 1508, 1509, 1530, 1580], "q = (0, 0, 1) ≡ (0, 1, 0)": [61, 72, 77, 79, 79, 82, 102, 111, 113, 113, 114, 121, 123, 127, 138, 146, 150, 151, 154, 154, 156, 163, 166, 170, 171, 176, 177, 184, 188, 192, 195, 198, 201, 207, 211, 211, 215, 217, 219, 222, 223, 227, 229, 233, 239, 245, 246, 251, 252, 255, 261, 268, 278, 282, 289, 305, 309, 319, 333, 360, 682, 683, 685, 685, 691, 692, 724, 726, 731, 733, 736, 740, 837, 840, 844, 845, 856, 857, 1084, 1084, 1094, 1095, 1102, 1102, 1410, 1415, 1424, 1431, 1441, 1456, 1465, 1496, 1517, 1532, 1556, 1592], "q = (1/2, 0, 1) ≡ (1/2, 1, 0)": [71, 71, 85, 85, 88, 88, 110, 110, 116, 116, 117, 117, 130, 130, 140, 140, 144, 144, 153, 153, 158, 158, 161, 161, 176, 176, 183, 183, 193, 193, 197, 197, 200, 200, 212, 212, 217, 217, 221, 221, 222, 222, 237, 237, 241, 241, 242, 242, 256, 256, 270, 270, 279, 279, 296, 296, 311, 311, 347, 347, 682, 682, 688, 688, 689, 689, 729, 729, 731, 731, 734, 734, 839, 839, 845, 845, 857, 857, 1084, 1084, 1098, 1098, 1099, 1099, 1412, 1412, 1428, 1428, 1451, 1451, 1476, 1476, 1528, 1528, 1574, 1574]}, "dispersion_cm-1": {"(ζ, 0, 0)": {"ζ = 0": [0, 0, 0, 75, 76, 78, 81, 91, 116, 116, 129, 130, 133, 136, 137, 144, 150, "…", 1480, 1497, 1509, 1565, 1579], "ζ = 1/4*": [24, 24, 50, 66, 68, 78, 91, 101, 114, 118, 127, 129, 132, 136, 138, "…", 1480, 1497, 1507, 1568, 1578], "ζ = 1/2": [46, 46, 47, 47, 78, 78, 104, 104, 117, 117, 126, 126, 134, 134, 135, 135, 146, 146, 152, 152, 163, 163, 168, 168, 171, 171, 178, 178, 184, 184, "…", 1436, 1436, 1472, 1472, 1477, 1477, 1501, 1501, 1573, 1573]}, "(0, ζ, 0)": {"ζ = 0": [0, 0, 0, 75, 76, 78, 81, 91, 114, 116, 126, 129, 133, 136, 138, 142, 150, "…", 1497, 1501, 1506, 1555, 1600], "ζ = 1/2*": [41, 45, 75, 79, 80, 86, 88, 102, 113, 114, 117, 121, 129, 136, 140, "…", 1485, 1509, 1522, 1556, 1597], "ζ = 1": [61, 72, 77, 79, 79, 82, 102, 111, 113, 113, 115, 121, 123, 127, 138, "…", 1496, 1517, 1532, 1556, 1592]}, "(0, 0, ζ)": {"ζ = 0": [0, 0, 0, 75, 76, 78, 81, 91, 114, 116, 126, 129, 136, 136, 137, 142, 150, "…", 1484, 1501, 1509, 1545, 1579], "ζ = 1/2*": [47, 57, 69, 76, 82, 86, 93, 99, 114, 115, 117, 118, 121, 132, 135, "…", 1495, 1507, 1508, 1552, 1566], "ζ = 1": [61, 72, 77, 79, 79, 82, 102, 111, 113, 113, 115, 121, 123, 127, 138, "…", 1496, 1517, 1532, 1556, 1592]}}, "density_of_states": {"bin_width_cm-1": 100, "percent_of_modes": [7, 27, 24, 4, 0, 0, 6, 6, 6, 0, 5, 1, 0, 0, 8, 4]}, "mean_frequency_cm-1": 514, "mean_frequency_by_element_cm-1": {"Na": 186, "Gd": 137, "C": 1010, "O": 499}, "debye_temperature_of_the_mean_frequency_K": 985, "widest_gap_cm-1": 319, "branch_groups": [{"branches": 60, "range_cm-1": [0, 360], "kinetic_energy_percent": {"O": 54, "Na": 30}}, {"branches": 6, "range_cm-1": [679, 696], "kinetic_energy_percent": {"O": 93}}, {"branches": 6, "range_cm-1": [724, 748], "kinetic_energy_percent": {"O": 92}}, {"branches": 6, "range_cm-1": [837, 857], "kinetic_energy_percent": {"C": 78, "O": 22}}, {"branches": 2, "range_cm-1": [1083, 1084], "kinetic_energy_percent": {"O": 98}}, {"branches": 4, "range_cm-1": [1093, 1103], "kinetic_energy_percent": {"O": 100}}, {"branches": 12, "range_cm-1": [1395, 1600], "kinetic_energy_percent": {"C": 72, "O": 28}}], "zero_point_energy_meV_per_atom": 95.5, "vibrational_free_energy_meV_per_atom": {"50 K": 95, "100 K": 94, "200 K": 84, "298 K": 67, "600 K": -17, "1000 K": -177}, "vibrational_entropy_J_per_K_mol_atoms": {"50 K": 1.4, "100 K": 5.5, "200 K": 13.5, "298 K": 19.5, "600 K": 32.7, "1000 K": 44.0}, "isochoric_heat_capacity_J_per_K_mol_atoms": {"50 K": 3.3, "100 K": 8.8, "200 K": 13.9, "298 K": 16.5, "600 K": 21.0, "1000 K": 23.2}, "isochoric_specific_heat_at_298_K_J_per_g_K": 0.65, "mean_on_site_force_constant_N_per_m": {"Na": 53, "Gd": 232, "C": 903, "O": 391}, "rms_displacement_along_one_axis_at_298_K_Å": {"Na": 0.122, "Gd": 0.075, "C": 0.094, "O": 0.117}, "rms_displacement_along_one_axis_at_0_K_Å": {"Na": 0.067, "Gd": 0.032, "C": 0.054, "O": 0.065}, "rms_displacement_by_axis_at_298_K_Å": {"Na": {"a": 0.135, "b": 0.1, "c": 0.128}, "Gd": {"a": 0.076, "b": 0.071, "c": 0.078}, "C": {"a": 0.095, "b": 0.093, "c": 0.093}, "O": {"a": 0.121, "b": 0.108, "c": 0.121}}}, "ground_state": {"method": "r²SCAN", "program": "dft", "energy_above_hull_meV_per_atom": 0, "magnetic_order": "ferromagnetic", "kind_of_order_is_decided_in_this_method": false}, "notes_on_the_results": {"notes": ["For the interpolation, each force constant, apart from the dipoles' part, which is summed by Ewald's method, is shared among its pair's periodic images, with weights that fall as the seventh power of their distance, and the shares are then adjusted to meet Born and Huang's conditions of rotational invariance and zero stress. That leaves the modes at the superlattice's own wavevectors as they were calculated.", "The zone's boundary is listed only where a wave doubles the cell. The softest mode there has 37% of its kinetic energy on Gd, 37% on O and 17% on Na. O moves furthest.", "The forces are those of its calculated ferromagnetic order at 0 K.", "The dispersion's lines are in the reciprocal axes of the conventional cell, and run from Γ up to the wave that doubles the primitive cell. A point with * is interpolated, which is least sure for the lowest branches, and can make a real mode imaginary, or an imaginary one real. At ζ = 0 the longitudinal modes have their shift for that direction. Only the lowest and the highest modes are listed, and … stands for the rest.", "The remaining notes are on the crystal's structure and ground state.", "The magnetic order is undecided, since the lowest states are too close to rank with confidence.", "The gap depends on the order: in r²SCAN and on the same k-points, another state, with opposed spins and no net moment, has a gap that is 0.06 eV wider."]}, "run_times": {"this_property": ["r²SCAN single point (32 atoms, 32 k-points, spin-polarised): 70 s on 4 vCPUs (AMD EPYC).", "r²SCAN single point, 236 runs (spin-polarised): from 18 s (32 atoms, 32 k-points) to 59 s (64 atoms, 16 k-points) on 16 vCPUs, summing to 2.6 h.", "PBEsol single point (32 atoms, 32 k-points, spin-polarised): 30 s on 4 vCPUs (AMD EPYC).", "PBEsol single point (32 atoms, 108 k-points, spin-polarised): 26 s on 16 vCPUs (AMD EPYC).", "PBEsol relaxation (32 atoms, 32 k-points, spin-polarised, 5 steps): 18 s on 16 vCPUs (AMD EPYC).", "PBEsol single point with band energies, 2 runs (32 atoms, 108 k-points, spin-polarised): 26 s (bands at 9 k-points) and 37 s (bands at 54 k-points) on 16 vCPUs (AMD EPYC).", "PBEsol DFPT permittivity and Born charges with their ground state (32 atoms, 32 k-points, further k-points of its own for the field's response, spin-polarised): 51 s on 16 vCPUs (AMD EPYC).", "phonopy, phonon spectrum and thermal properties from given force constants (32 atoms): 6 s on 4 vCPUs (AMD EPYC).", "phonopy, phonon spectrum and thermal properties from given force constants (32 atoms): 65 s on 1 vCPU (Intel Xeon).", "phonopy, phonon density of states from given force constants (32 atoms): 15 s on 1 vCPU (Intel Xeon).", "phonopy, phonon dispersion from given force constants (32 atoms): 2 s on 1 vCPU (Intel Xeon).", "Together these used 43 vCPU-hours."]}}